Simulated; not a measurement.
{"formula": "Rb2GeCl6", "space_group": "Fm-3m", "property": "spin–orbit splittings at the band edges", "method": {"name": "r²SCAN with spin–orbit coupling", "program": "dft", "known_error": "In our tests on 11 semiconductors with no atom heavier than tellurium, r²SCAN's split-off energies were typically 5% under the measured ones (in Carrier and Wei, arXiv:cond-mat/0403409), while its gaps are usually too narrow, and its spin splittings have had only one test against measurement (Sakano et al., arXiv:1205.3005)."}, "notes": ["The bands, and so the gap, were made self-consistent with spin–orbit coupling, with no atom moved.", "The crystal has an inversion, which with time reversal keeps every level twofold, so no band's spins are split.", "The remaining notes are on the crystal's structure and ground state.", "The gap of a halide in r²SCAN+rVV10 is typically 25 to 35% too narrow, by our tests."], "values": {"r²SCAN_gap_without_the_coupling_eV": 2.36, "r²SCAN_gap_with_the_coupling_eV": 2.33, "valence_top_at": "Γ", "conduction_bottom_at": "Γ", "valence_split_off_energy_eV": 0.07, "valence_spin_splitting_meV": 0, "valence_spin_splitting_coefficient_α_eV_Å": 0, "conduction_spin_splitting_meV": 0, "conduction_spin_splitting_coefficient_α_eV_Å": 0}, "structure": {"cell": {"a": 9.821}, "sites": [["Rb", "8c", 0.25, 0.25, 0.25], ["Ge", "4a", 0, 0, 0], ["Cl", "24e", 0.235, 0, 0]], "relaxed_in": "r²SCAN+rVV10", "starting_structure": "a calculated one, made by putting other elements into a structure from the Materials Project or the Crystallography Open Database and relaxing it with the learned potential PET-OMat"}, "ground_state": {"method": "r²SCAN+rVV10", "program": "dft", "energy_above_hull_meV_per_atom": 0, "magnetic_order": "none"}, "notes_on_the_results": {"notes": ["Without the coupling, the valence edge at Γ is a threefold level. With it, the edge there is fourfold, counting spins, and a twofold level lies 70 meV lower, which is the split-off energy.", "Without the coupling, the conduction edge isn't a threefold level that lies clear of the other bands, so it gets no split-off energy."]}, "run_times": {"this_property": ["r²SCAN single point, 2 runs (9 atoms): 5 s (4×4×4 k-mesh) and 5 s (6×6×6 k-mesh) on 4 vCPUs (AMD EPYC).", "r²SCAN single point with band energies, 2 runs (9 atoms, 4×4×4 k-mesh): 6 s (bands at 2 k-points) and 7 s (bands at 20 k-points) on 4 vCPUs (AMD EPYC).", "r²SCAN+SOC single point with band energies (9 atoms, 4×4×4 k-mesh, with a search for the band edges over many further k-points): 7 s on 16 vCPUs (AMD EPYC).", "Together these used 3.4 vCPU-minutes."]}}